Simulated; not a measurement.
{"formula": "BaZrS3", "space_group": "Pnma", "property": "relaxed structure and ground state", "method": {"name": "vdW-DF-cx", "program": "VASP 6.6.1", "in_general": "The crystal is relaxed with density functional theory in VASP, a plane-wave PAW code, using vdW-DF-cx, a nonlocal van der Waals functional, with spin. DFT starts from a learned potential's guess (PET-MAD or PET-OMat) where that lies near the starting structure, and from the starting structure too where the guess goes far. A few collinear magnetic orders are tried wherever a moment survives, and the relaxation keeps the starting symmetry unless such an order lowers it. All this is at 0 K, for perfectly ordered crystals, without zero-point energy, spin–orbit coupling or a Hubbard U. VASP gives the energies, forces and stresses, and our own optimiser moves the atoms and the cell, with the stress corrected for the finite cutoff."}, "structure": {"cell": {"a": 7.078, "b": 9.942, "c": 6.948}, "sites": [["Ba", "4c", 0.0524, 0.25, 0.4883], ["Zr", "4a", 0, 0, 0], ["S", "4c", 0.4955, 0.25, 0.565], ["S", "8d", 0.2079, 0.534, 0.7075]], "relaxed_in": "vdW-DF-cx", "starting_structure": "a calculated one from the Materials Project", "before_relaxation": {"space_group": "Pnma", "cell": {"a": 7.134, "b": 10.042, "c": 7.064}, "sites": [["Ba", "4c", 0.043, 0.25, 0.4912], ["Zr", "4a", 0, 0, 0], ["S", "4c", 0.4942, 0.25, 0.5609], ["S", "8d", 0.2133, 0.5318, 0.7134]]}}, "values": {"volume_Å3_per_atom": 24.45, "density_g_per_cm3": 4.41, "formation_energy_eV_per_atom": -1.965, "band_gap_eV": 0.98, "least_direct_gap_eV": 0.98, "magnetic_order": "none"}, "notes_on_the_results": {"notes": ["Relaxed BaZrS₃: space group Pnma, 20 atoms in the primitive cell, 24.45 Å³ per atom, 4.41 g/cm³", "Neighbours: Ba has 10 S (8 at 3.13 to 3.39 and 2 at 3.87 to 3.98 Å) [2 more S at 4.29 Å]. Zr has 6 S (4 at 2.53 and 2 at 2.54 Å) [ZrS₆ octahedron]. S1 has 2 Zr at 2.53 Å (159° apart) and 4 Ba (2 at 3.13 to 3.18 and 2 at 3.87 to 3.98 Å). S2 has 2 Zr at 2.53 and 2.54 Å (155° apart) and 3 Ba (1 at 3.14, 1 at 3.36 and 1 at 3.39 Å).", "Formation energy: −1.965 eV per atom, from bcc Ba (space group Im-3m), hcp Zr (space group P6_3/mmc) and orthorhombic S₈ (space group Fddd).", "Magnetism: no moments survive from a start with parallel spins.", "Band gap (vdW-DF-cx): 0.98 eV, direct, at Γ."]}, "run_times": {"this_calculation": ["VASP, vdW-DF-cx single point, 3 runs (20 atoms): from 2.1 min (18 k-points, spin-polarised, light settings) to 3.2 min (64 k-points) on 32 vCPUs, summing to 7.6 min.", "The learned potential PET-OMat, finite-difference Hessian to precondition DFT's relaxation, 2 runs (20 atoms): 8 s each on 4 vCPUs (Intel Xeon).", "VASP, vdW-DF-cx relaxation, 2 runs (20 atoms): 3.8 min (24 k-points, 3 steps) and 5.3 min (18 k-points, 4 steps) on 32 vCPUs (Intel Xeon).", "VASP, vdW-DF-cx single point with band energies (20 atoms, 36 k-points, bands at 98 k-points): 8.4 min on 32 vCPUs (Intel Xeon).", "Together these used 13 vCPU-hours."]}}